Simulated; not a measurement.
{"formula": "Ba3FeO5", "space_group": "Pnma", "property": "band gap and magnetic moments under pressure", "method": {"name": "r²SCAN+U (U = 2.5 eV on Fe), from cells of slightly less and more volume with the shape and atoms relaxed, at 0 K", "program": "dft", "known_error": "In our tests of r²SCAN on nine mostly stiff crystals without moments, the gap's dE/d ln V was on average 1.0 eV from the measured one and its dE/dP 7 meV per GPa, though a soft crystal's error per GPa can be many times that, and those tests say nothing of a magnet's slopes."}, "notes": ["The remaining notes are on the crystal's structure and ground state.", "Another structure of this formula, one from our own calculations in space group I422, lies 15 meV per atom below the crystal.", "A real form can lie above another if it is made at high pressure or temperature. DFT can also misrank two forms, as r²SCAN puts rutile above anatase, and hcp Co above bcc.", "In our tests on oxides, the gap in r²SCAN with a U missed measured ones by 0.5 eV on average, and was about as often too wide as too narrow.", "r²SCAN+U can choose the wrong magnetic order, or give one to a crystal that really has none."], "values": {"gap_slope_with_pressure_meV_per_GPa": -32.7, "gap_slope_with_log_volume_eV": 2.13, "least_direct_gap_slope_with_log_volume_eV": 1.98, "log_moment_slope_with_log_volume": 0.04, "hydrostatic_bulk_modulus_GPa": 65.0}, "structure": {"cell": {"a": 10.432, "b": 8.344, "c": 7.264}, "sites": [["Ba", "4c", 0.0276, 0.25, 0.1235], ["Ba", "8d", 0.1822, 0.0266, 0.5762], ["Fe", "4c", 0.407, 0.25, 0.8007], ["O", "4c", 0.0032, 0.25, 0.4974], ["O", "4c", 0.2341, 0.25, 0.84], ["O", "4c", 0.2824, 0.25, 0.3387], ["O", "8d", 0.0644, 0.5546, 0.2137]], "relaxed_in": "r²SCAN+U (U = 2.5 eV on Fe)", "starting_structure": "a measured one from the Crystallography Open Database"}, "ground_state": {"method": "r²SCAN+U", "program": "dft", "energy_above_hull_meV_per_atom": 22, "band_gap_eV": 0.31, "magnetic_order": "antiferromagnetic"}, "notes_on_the_results": {"notes": ["With 1% less and more volume (steps of 0.01 in ln V), and the shape and atoms relaxed, in the same magnetic order, the pressure changes by +0.67 and −0.63 GPa, which is a bulk modulus of 65.0 GPa. Each 1% of volume changes a by 0.41%, b by 0.20% and c by 0.40%.", "The r²SCAN+U gap changes by −20 meV when squeezed and by +23 meV when stretched, so dE/d ln V is 2.13 eV and dE/dP is −32.7 meV per GPa.", "The least direct gap changes by −18 meV when squeezed and by +21 meV when stretched, so its dE/d ln V is 1.98 eV and its dE/dP is −30.4 meV per GPa.", "The integral of the spin density's size, which is 0.47 μB per atom, changes by −0.05% when squeezed and by +0.04% when stretched, so d ln m/d ln V is 0.04."]}, "run_times": {"this_property": ["r²SCAN+U relaxation in a fixed cell, 7 runs (72 atoms, 45 k-points, spin-polarised): from 2.1 min (1 step) to 5.5 min (5 steps) on 16 vCPUs (AMD EPYC), summing to 30 min.", "r²SCAN+U single point with band energies, 3 runs (72 atoms, 45 k-points, bands at 33 k-points, spin-polarised): 2.4 to 3.3 min each on 16 vCPUs (AMD EPYC), summing to 8.8 min.", "Together these used 10 vCPU-hours."]}}